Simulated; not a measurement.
{"series": "A film of tetragonal (P4mm) KNbO₃ (001), 17 cation planes thick, at the polar bulk's lattice, between Ir(001) electrodes", "what_changes": "the film's endings", "about": "These values are gathered from the members' own records, and the series may have further members that aren't given here. A pair of members is compared in the methods that have both. The methods disagree on it if two put it in opposite orders, each by more than any stated margin, and it's otherwise too close to tell if one is within that margin. Signs are counted likewise. A percentage is null where the mean size is within the margin. Agreement between methods doesn't show that they're right.", "quantities": [{"quantity": "the electron barrier at the top electrode, with the polarisation pointing towards it, with HSE06's band edges, in eV", "methods_and_checks": ["Each is a shorted, periodic stack at 0 K, relaxed in r²SCAN+rVV10 in VASP from one domain, with interfaces that the learned potential PET-MAD proposed. The other methods are single points on that structure. The electrodes are strained onto the film, by amounts and in cells that can differ between members. An alloy is one ordered arrangement. A stack with an electrode of pure Fe, Co or Ni has collinear spin, and any other has no spin, even if it's magnetic. A barrier is the distance from the Fermi level to the film's band edge, extrapolated to its outermost cations along the straight line of the electrostatic potential at its middle's atoms, whose slope is the field. In a polar (001) fluorite that line is fitted with a tail from each face, which falls to 31% a plane, so its field is the one that the middle would have without the faces' distortions. The values with HSE06's edges are r²SCAN+rVV10's, moved by HSE06's shift of the edge in the film's bulk, so for one bulk their changes are r²SCAN+rVV10's own. These ideal interfaces miss our marks against measured ones, which are rough, oxidised and full of defects. Our 52 barriers with HSE06's edges are a mean of 0.6 eV (28%) off, counting three that we couldn't calculate as wholly wrong, and their changes between electrodes 0.47 eV (94%), with 71% of signs right. In GaN the Fermi level always came out too near the valence band, by up to 1.2 eV. In our own tests, HSE06 in the whole stack differed from its edges alone by a mean of 0.15 eV, and by up to 0.7 (25%). An electrode twice as thick moved two stacks' barriers by up to 0.07 eV (3%), and Quantum ESPRESSO matched VASP's PBEsol barriers to a mean of 0.01 eV (under 1%). Faces of nearly the same energy can have very different barriers, and the search can miss a lower one. Between HfO₂, Hf₀.₅Zr₀.₅O₂ and ZrO₂ on one electrode, beyond the usual shift between those films, 30% of the barriers differed by over 0.25 eV (14% of their mean), and the worst by 2.5 eV, which can reverse the change on switching. So such a difference may come from the face that was found, and not from the film or electrode."]}, {"quantity": "the electron barrier at the top electrode, with the polarisation pointing towards it, in eV", "methods_and_checks": ["Each is a shorted, periodic stack at 0 K, relaxed in r²SCAN+rVV10 in VASP from one domain, with interfaces that the learned potential PET-MAD proposed. The other methods are single points on that structure. The electrodes are strained onto the film, by amounts and in cells that can differ between members. An alloy is one ordered arrangement. A stack with an electrode of pure Fe, Co or Ni has collinear spin, and any other has no spin, even if it's magnetic. A barrier is the distance from the Fermi level to the film's band edge, extrapolated to its outermost cations along the straight line of the electrostatic potential at its middle's atoms, whose slope is the field. In a polar (001) fluorite that line is fitted with a tail from each face, which falls to 31% a plane, so its field is the one that the middle would have without the faces' distortions. These ideal interfaces miss our marks against measured ones, which are rough, oxidised and full of defects. Our 52 barriers with HSE06's edges are a mean of 0.6 eV (28%) off, counting three that we couldn't calculate as wholly wrong, and their changes between electrodes 0.47 eV (94%), with 71% of signs right. In GaN the Fermi level always came out too near the valence band, by up to 1.2 eV. In our own tests, HSE06 in the whole stack differed from its edges alone by a mean of 0.15 eV, and by up to 0.7 (25%). An electrode twice as thick moved two stacks' barriers by up to 0.07 eV (3%), and Quantum ESPRESSO matched VASP's PBEsol barriers to a mean of 0.01 eV (under 1%). Faces of nearly the same energy can have very different barriers, and the search can miss a lower one. Between HfO₂, Hf₀.₅Zr₀.₅O₂ and ZrO₂ on one electrode, beyond the usual shift between those films, 30% of the barriers differed by over 0.25 eV (14% of their mean), and the worst by 2.5 eV, which can reverse the change on switching. So such a difference may come from the face that was found, and not from the film or electrode."]}, {"quantity": "the electron barrier at the top electrode, with the polarisation pointing away from it, with HSE06's band edges, in eV", "methods_and_checks": ["Each is a shorted, periodic stack at 0 K, relaxed in r²SCAN+rVV10 in VASP from one domain, with interfaces that the learned potential PET-MAD proposed. The other methods are single points on that structure. The electrodes are strained onto the film, by amounts and in cells that can differ between members. An alloy is one ordered arrangement. A stack with an electrode of pure Fe, Co or Ni has collinear spin, and any other has no spin, even if it's magnetic. A barrier is the distance from the Fermi level to the film's band edge, extrapolated to its outermost cations along the straight line of the electrostatic potential at its middle's atoms, whose slope is the field. In a polar (001) fluorite that line is fitted with a tail from each face, which falls to 31% a plane, so its field is the one that the middle would have without the faces' distortions. The values with HSE06's edges are r²SCAN+rVV10's, moved by HSE06's shift of the edge in the film's bulk, so for one bulk their changes are r²SCAN+rVV10's own. These ideal interfaces miss our marks against measured ones, which are rough, oxidised and full of defects. Our 52 barriers with HSE06's edges are a mean of 0.6 eV (28%) off, counting three that we couldn't calculate as wholly wrong, and their changes between electrodes 0.47 eV (94%), with 71% of signs right. In GaN the Fermi level always came out too near the valence band, by up to 1.2 eV. In our own tests, HSE06 in the whole stack differed from its edges alone by a mean of 0.15 eV, and by up to 0.7 (25%). An electrode twice as thick moved two stacks' barriers by up to 0.07 eV (3%), and Quantum ESPRESSO matched VASP's PBEsol barriers to a mean of 0.01 eV (under 1%). Faces of nearly the same energy can have very different barriers, and the search can miss a lower one. Between HfO₂, Hf₀.₅Zr₀.₅O₂ and ZrO₂ on one electrode, beyond the usual shift between those films, 30% of the barriers differed by over 0.25 eV (14% of their mean), and the worst by 2.5 eV, which can reverse the change on switching. So such a difference may come from the face that was found, and not from the film or electrode."], "members": [{"member": "ending in KO", "note": "It has doubts on the k-mesh. ", "HSE06's edges on r²SCAN+rVV10's line-up": 0.76}, {"member": "ending in NbO₂", "note": "It has doubts on the k-mesh. "}]}, {"quantity": "the electron barrier at the top electrode, with the polarisation pointing away from it, in eV", "methods_and_checks": ["Each is a shorted, periodic stack at 0 K, relaxed in r²SCAN+rVV10 in VASP from one domain, with interfaces that the learned potential PET-MAD proposed. The other methods are single points on that structure. The electrodes are strained onto the film, by amounts and in cells that can differ between members. An alloy is one ordered arrangement. A stack with an electrode of pure Fe, Co or Ni has collinear spin, and any other has no spin, even if it's magnetic. A barrier is the distance from the Fermi level to the film's band edge, extrapolated to its outermost cations along the straight line of the electrostatic potential at its middle's atoms, whose slope is the field. In a polar (001) fluorite that line is fitted with a tail from each face, which falls to 31% a plane, so its field is the one that the middle would have without the faces' distortions. These ideal interfaces miss our marks against measured ones, which are rough, oxidised and full of defects. Our 52 barriers with HSE06's edges are a mean of 0.6 eV (28%) off, counting three that we couldn't calculate as wholly wrong, and their changes between electrodes 0.47 eV (94%), with 71% of signs right. In GaN the Fermi level always came out too near the valence band, by up to 1.2 eV. In our own tests, HSE06 in the whole stack differed from its edges alone by a mean of 0.15 eV, and by up to 0.7 (25%). An electrode twice as thick moved two stacks' barriers by up to 0.07 eV (3%), and Quantum ESPRESSO matched VASP's PBEsol barriers to a mean of 0.01 eV (under 1%). Faces of nearly the same energy can have very different barriers, and the search can miss a lower one. Between HfO₂, Hf₀.₅Zr₀.₅O₂ and ZrO₂ on one electrode, beyond the usual shift between those films, 30% of the barriers differed by over 0.25 eV (14% of their mean), and the worst by 2.5 eV, which can reverse the change on switching. So such a difference may come from the face that was found, and not from the film or electrode."], "members": [{"member": "ending in KO", "note": "It has doubts on the k-mesh. ", "r²SCAN+rVV10": 0.54, "PBEsol": 0.35, "LDA": 0.33, "RPBE": 0.38, "TASK": 0.72}, {"member": "ending in NbO₂", "note": "It has doubts on the k-mesh. ", "r²SCAN+rVV10": 0.24, "PBEsol": 0.14, "LDA": 0.13, "RPBE": 0.17, "TASK": 0.36}], "agreement": {"margin": 0.05, "all methods": {"on_each_member's_sign": {"agree": 2, "disagree": 0}, "on_each_pair's_order": {"agree": 1, "disagree": 0}}, "PBEsol against r²SCAN+rVV10": {"on_each_member's_sign": {"agree": 2, "disagree": 0}, "on_each_pair's_order": {"agree": 1, "disagree": 0}, "mean_difference": -0.145, "mean_absolute_difference_as_percent_of_the_mean_size": 37.2, "mean_absolute_difference_in_changes_between_members_as_percent_of_their_mean_size": 30.0}, "LDA against r²SCAN+rVV10": {"on_each_member's_sign": {"agree": 2, "disagree": 0}, "on_each_pair's_order": {"agree": 1, "disagree": 0}, "mean_difference": -0.16, "mean_absolute_difference_as_percent_of_the_mean_size": 41.0, "mean_absolute_difference_in_changes_between_members_as_percent_of_their_mean_size": 33.3}, "RPBE against r²SCAN+rVV10": {"on_each_member's_sign": {"agree": 2, "disagree": 0}, "on_each_pair's_order": {"agree": 1, "disagree": 0}, "mean_difference": -0.115, "mean_absolute_difference_as_percent_of_the_mean_size": 29.5, "mean_absolute_difference_in_changes_between_members_as_percent_of_their_mean_size": 30.0}, "TASK against r²SCAN+rVV10": {"on_each_member's_sign": {"agree": 2, "disagree": 0}, "on_each_pair's_order": {"agree": 1, "disagree": 0}, "mean_difference": 0.15, "mean_absolute_difference_as_percent_of_the_mean_size": 38.5, "mean_absolute_difference_in_changes_between_members_as_percent_of_their_mean_size": 20.0}}}, {"quantity": "the upward polarisation in the film's middle, as a share of the bulk's at the same strain, after relaxing from the upward state", "methods_and_checks": ["Each is a shorted, periodic stack at 0 K, relaxed in r²SCAN+rVV10 in VASP from one domain, with interfaces that the learned potential PET-MAD proposed. The other methods are single points on that structure. The electrodes are strained onto the film, by amounts and in cells that can differ between members. An alloy is one ordered arrangement. A stack with an electrode of pure Fe, Co or Ni has collinear spin, and any other has no spin, even if it's magnetic. The barriers' changes on switching also miss our mark. Eight are a mean of 0.7 eV (130%) from measured ones, which is worse than guessing no change. SrRuO₃'s screening length on BaTiO₃ is 2.1 and 3.4 times two measured ones. An electrode twice as thick moved two stacks' changes by 0.05 eV (14 and 10%). Faces of nearly the same energy can have very different barriers, and the search can miss a lower one. Between HfO₂, Hf₀.₅Zr₀.₅O₂ and ZrO₂ on one electrode, beyond the usual shift between those films, 30% of the barriers differed by over 0.25 eV (14% of their mean), and the worst by 2.5 eV, which can reverse the change on switching. So such a difference may come from the face that was found, and not from the film or electrode."], "members": [{"member": "ending in KO", "note": "It has doubts on the k-mesh. ", "r²SCAN+rVV10": 0.86}, {"member": "ending in NbO₂", "note": "It has doubts on the k-mesh. ", "r²SCAN+rVV10": 0.66}]}, {"quantity": "the top electrode's electron barrier with the polarisation pointing away from it, less that with it pointing towards it, in eV", "methods_and_checks": ["Each is a shorted, periodic stack at 0 K, relaxed in r²SCAN+rVV10 in VASP from one domain, with interfaces that the learned potential PET-MAD proposed. The other methods are single points on that structure. The electrodes are strained onto the film, by amounts and in cells that can differ between members. An alloy is one ordered arrangement. A stack with an electrode of pure Fe, Co or Ni has collinear spin, and any other has no spin, even if it's magnetic. A barrier is the distance from the Fermi level to the film's band edge, extrapolated to its outermost cations along the straight line of the electrostatic potential at its middle's atoms, whose slope is the field. In a polar (001) fluorite that line is fitted with a tail from each face, which falls to 31% a plane, so its field is the one that the middle would have without the faces' distortions. A cubic electrode on a perovskite starts from one registry in both polarities, and otherwise each polarity has its own lowest interfaces. A change in their bonding can outweigh the imperfect screening, and reverse the sign. The barriers' changes on switching also miss our mark. Eight are a mean of 0.7 eV (130%) from measured ones, which is worse than guessing no change. SrRuO₃'s screening length on BaTiO₃ is 2.1 and 3.4 times two measured ones. An electrode twice as thick moved two stacks' changes by 0.05 eV (14 and 10%). Faces of nearly the same energy can have very different barriers, and the search can miss a lower one. Between HfO₂, Hf₀.₅Zr₀.₅O₂ and ZrO₂ on one electrode, beyond the usual shift between those films, 30% of the barriers differed by over 0.25 eV (14% of their mean), and the worst by 2.5 eV, which can reverse the change on switching. So such a difference may come from the face that was found, and not from the film or electrode."]}, {"quantity": "the top electrode's effective screening length, in Å", "methods_and_checks": ["Each is a shorted, periodic stack at 0 K, relaxed in r²SCAN+rVV10 in VASP from one domain, with interfaces that the learned potential PET-MAD proposed. The other methods are single points on that structure. The electrodes are strained onto the film, by amounts and in cells that can differ between members. An alloy is one ordered arrangement. A stack with an electrode of pure Fe, Co or Ni has collinear spin, and any other has no spin, even if it's magnetic. A barrier is the distance from the Fermi level to the film's band edge, extrapolated to its outermost cations along the straight line of the electrostatic potential at its middle's atoms, whose slope is the field. In a polar (001) fluorite that line is fitted with a tail from each face, which falls to 31% a plane, so its field is the one that the middle would have without the faces' distortions. The effective screening length is ε₀ times the barrier's change on switching, over the displacement field's. A cubic electrode on a perovskite starts from one registry in both polarities, and otherwise each polarity has its own lowest interfaces. A change in their bonding can outweigh the imperfect screening, and reverse the sign. The barriers' changes on switching also miss our mark. Eight are a mean of 0.7 eV (130%) from measured ones, which is worse than guessing no change. SrRuO₃'s screening length on BaTiO₃ is 2.1 and 3.4 times two measured ones. An electrode twice as thick moved two stacks' changes by 0.05 eV (14 and 10%). Faces of nearly the same energy can have very different barriers, and the search can miss a lower one. Between HfO₂, Hf₀.₅Zr₀.₅O₂ and ZrO₂ on one electrode, beyond the usual shift between those films, 30% of the barriers differed by over 0.25 eV (14% of their mean), and the worst by 2.5 eV, which can reverse the change on switching. So such a difference may come from the face that was found, and not from the film or electrode."]}, {"quantity": "the field along the polarisation, in MV/cm", "methods_and_checks": ["Each is a shorted, periodic stack at 0 K, relaxed in r²SCAN+rVV10 in VASP from one domain, with interfaces that the learned potential PET-MAD proposed. The other methods are single points on that structure. The electrodes are strained onto the film, by amounts and in cells that can differ between members. An alloy is one ordered arrangement. A stack with an electrode of pure Fe, Co or Ni has collinear spin, and any other has no spin, even if it's magnetic. A barrier is the distance from the Fermi level to the film's band edge, extrapolated to its outermost cations along the straight line of the electrostatic potential at its middle's atoms, whose slope is the field. In a polar (001) fluorite that line is fitted with a tail from each face, which falls to 31% a plane, so its field is the one that the middle would have without the faces' distortions. A cubic electrode on a perovskite starts from one registry in both polarities, and otherwise each polarity has its own lowest interfaces. A change in their bonding can outweigh the imperfect screening, and reverse the sign. The barriers' changes on switching also miss our mark. Eight are a mean of 0.7 eV (130%) from measured ones, which is worse than guessing no change. SrRuO₃'s screening length on BaTiO₃ is 2.1 and 3.4 times two measured ones. An electrode twice as thick moved two stacks' changes by 0.05 eV (14 and 10%). Faces of nearly the same energy can have very different barriers, and the search can miss a lower one. Between HfO₂, Hf₀.₅Zr₀.₅O₂ and ZrO₂ on one electrode, beyond the usual shift between those films, 30% of the barriers differed by over 0.25 eV (14% of their mean), and the worst by 2.5 eV, which can reverse the change on switching. So such a difference may come from the face that was found, and not from the film or electrode."]}]}